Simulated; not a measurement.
{"formula": "Sr3Fe2RuO9", "space_group": "P-3m1", "property": "surface energy and work function", "of": {"face": "(0 1 -1 2)", "terminations": ["half a plane of O, with SrRu0.5O (out of SrRuO) at 0.47 Å, half a plane of O at 0.93 Å and SrFeO at 1.38 Å beneath it as cut", "half a plane of O, with 0.5 Ru (out of SrRuO) at 0.47 Å, half a plane of O at 0.93 Å and SrFeO at 1.38 Å beneath it as cut"]}, "method": {"name": "r²SCAN on a slab", "program": "dft", "known_error": "In our r²SCAN tests on four faces of Fe and Ni, work functions were 0.25 to 1.0 eV too low, and Fe's mean surface energy matched measurement; other magnets' are untested."}, "notes": ["The slab was started in the crystal's magnetic order, and no other was tried at the face.", "The surface stress is rough: in our test on one face of a metal, it went from 0.8 to 1.9 N/m with the mesh and the thickness.", "The moments are sizes, for each element's outermost atoms, however deep those lie. Each is within a sphere whose radius is about 0.4 of its atom's shortest bond, so a change in that bond at the face changes the value by that alone.", "The cut isn't flat, but goes round some atoms.", "The cut breaks 27.7 Sr–O (2.66 to 2.82 Å), 7.7 Fe–O (1.90 to 2.11 Å) and 1.5 Ru–O (1.94 Å) bonds per nm², for the two new faces together.", "The slab's two sides differ, so its energy and stress are their means, and any pair of numbers is in the order of the terminations.", "The slab's atoms weren't shaken in DFT, so any distortion that orders the orbitals at the face may have been missed. In our tests with a U on six faces whose ions have a choice of orbitals, shaking lowered two surface energies, by 12 and 23%.", "The slab is bare and stoichiometric. A learned potential (PET-OMat) chose its cut and starting positions, from which r²SCAN relaxed it, with its middle held. A reconstruction may have been missed, and no other thickness was tried.", "The remaining notes are on the crystal's structure and ground state.", "Without a U, r²SCAN can turn an insulating oxide or halide with moments into a metal.", "r²SCAN can give a metal moments that are too large, or that the real one lacks, and can choose the wrong order."], "caution": "Some of these results are doubtful; see the notes after them.", "values": {"mean_surface_energy_J_per_m2": 1.16, "work_function_eV": [4.17, 4.86], "mean_tensile_surface_stress_averaged_over_directions_N_per_m": 1.0, "outer_atoms_move_out_from_slab_middle_A": [{"O": {"least": -0.3, "greatest": 1.04}}, {"O": {"least": -0.24, "greatest": 1.05}}], "moment_within_spheres_of_topmost_atoms_μB": [{"Ru": 0.75, "Fe": {"least": 3.04, "greatest": 3.41}}, {"Ru": 0.67, "Fe": {"least": 2.87, "greatest": 3.39}}], "their_moment_within_spheres_in_the_crystal_μB": [{"Ru": 1.43, "Fe": 3.45}, {"Ru": 1.43, "Fe": 3.45}]}, "structure": {"cell": {"a": 5.504, "c": 6.751}, "sites": [["Sr", "1a", 0, 0, 0], ["Sr", "2d", "1/3", "2/3", 0.3311], ["Fe", "2d", "1/3", "2/3", 0.8414], ["Ru", "1b", 0, 0, 0.5], ["O", "3e", 0.5, 0, 0], ["O", "6i", 0.1662, 0.8338, 0.6653]], "relaxed_in": "r²SCAN", "starting_structure": "a calculated one from the Alexandria database", "slab": {"atoms": 120, "thickness_A": 10.9, "surface_cell": {"a": 11.08, "b": 11.73, "gamma": 88.0}}}, "ground_state": {"method": "r²SCAN", "program": "dft", "energy_above_hull_meV_per_atom": 12, "magnetic_order": "antiferromagnetic"}, "notes_on_the_results": {"notes": ["Relaxing moves O atoms by up to 1.8 Å, so the values are of a face that has rearranged, and may no longer end as it was cut.", "In r²SCAN+U (U = 2.5 eV on Fe) the crystal is a metal. Here it's relaxed and cut without the U, which our slabs keep only for closed shells, or for magnets with a clear gap. The slab's d or f electrons may still have settled in other orbitals than the crystal's, which isn't checked directly.", "Another cut of this face gives 1.12 J/m², as the mean of its two sides.", "The remaining notes are on the crystal's structure and ground state.", "In its magnetic order, a distortion strains the crystal by up to 2.5% and shifts atoms by up to 0.08 Å, which is averaged out in the structure that is given.", "The ground state leaves out spin–orbit coupling, which is strong on Ru, and can change or remove the moments, and with them the order and any gap."]}, "run_times": {"this_property": ["The learned potential PET-OMat, first guess at the structure, which DFT may not use (30 atoms): 11 s on 4 vCPUs (Intel Xeon).", "The learned potential PET-OMat, screening and relaxations of candidate slabs, 5 runs: from 12 s (at most 96 atoms) to 8.2 min (at most 200 atoms, 6 faces) on 16 vCPUs (AMD EPYC), summing to 22 min.", "r²SCAN relaxation in a fixed cell, 2 runs (120 atoms, 16 k-points, spin-polarised, cell with vacuum): 9.6 min (8 steps) and 12 min (10 steps) on 32 vCPUs (AMD EPYC).", "r²SCAN relaxation in a fixed cell, 2 runs (spin-polarised, cell with vacuum): 3.0 min (60 atoms, 28 k-points, 8 steps) and 12 min (90 atoms, 25 k-points, 10 steps) on 16 vCPUs (AMD EPYC).", "r²SCAN single point, 7 runs (spin-polarised): from 67 s (30 atoms, 600 k-points) to 16 min (120 atoms, 25 k-points, cell with vacuum) on 16 vCPUs (AMD EPYC), summing to 55 min.", "r²SCAN single point with band energies, 2 runs (spin-polarised, cell with vacuum): 3.3 min (60 atoms, 60 k-points, bands at 18 k-points) and 13 min (90 atoms, 49 k-points, bands at 20 k-points) on 16 vCPUs (AMD EPYC).", "Together these used 40 vCPU-hours.", "These runs were for 4 cuts of its faces together."]}}